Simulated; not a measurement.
{"reaction": "GeH3Cl → GeH2 + HCl", "what": "Reductive elimination of H–Cl from chlorogermane, in the gas", "about": "Each species is calculated as one uncharged molecule in vacuum, in its lowest form found, whatever its form in a real solid, liquid or vapour. Molecules are chosen to fill series, and some have never been made.", "series": ["Reductive elimination of H–Cl from MH3Cl, in the gas", "Reductive elimination of H–X from GeH3X, in the gas"], "method": {"program": "The DFT code, in Gaussian basis sets, with all electrons and scalar relativity (X2C).", "structures": "Shapes, conformers and spins were searched with the learned potential OrbMol-v2. The lowest few of each spin were then relaxed in PBE0-D3(BJ), which also gave the harmonic vibrations. That used x2c-TZVPPall on C and H, and the energies' basis on other atoms.", "energies": "Single points on those structures, each with a search for lower electronic states, in x2c-TZVPPall (quadruple zeta from K on) with added diffuse functions, and with no counterpoise correction. Open shells are unrestricted, and so is a singlet where that lowers it. Each species has the spin that is lowest in ωB97M-V, which is the main method. ωB97M(2) is a double hybrid.", "CCSD(T)": "On restricted Hartree–Fock orbitals, in x2c-TZVPPall, plus MP2's change on going to x2c-QZVPPall with added diffuse functions. Hf to Hg instead have cc-pwCVTZ-PP and cc-pwCVQZ-PP, with core potentials. The valence is correlated, with any shells just under it, and the rest is frozen. It isn't extrapolated to a complete basis.", "thermal_terms": "An ideal gas at 1 bar, of rigid rotors with PBE0-D3(BJ)'s unscaled harmonic vibrations. The entropy of modes under about 100 cm⁻¹ is damped by Grimme's formula. Only one conformer counts, so entropies and free energies of floppy molecules are rough. All the methods share these terms, and the spin–orbit shift.", "charges_and_bond_orders": "Intrinsic charges and spin populations come from the DFT code's own form of intrinsic atomic orbitals, and bond orders are Wiberg–Mayer indices in similar orbitals.", "spin_orbit_coupling": "Only degenerate radicals' first-order lowering is counted, from their PBE0 orbitals, or for a free atom from the DFT code's built-in PBE atom."}, "check_against_measurements": "This reaction counts as unchecked, as the check had too few cases like it. On 16 measured enthalpies of reductive elimination (of H2, CH4, SiH4 or a halogen, mostly from groups 13 and 14), ωB97M-V is off by a mean of 11 kJ/mol (3.7%), and passes the marks that were set beforehand.", "check_of_the_search": "Of 139 random reactions that were searched again, with 2.5 times the effort and other random starts, 0 of 263 species and 2 of 32 saddles came out over 4 kJ/mol lower. The largest fall in a barrier was 41 kJ/mol (13%). The reaction enthalpies moved by a mean of 0.1 kJ/mol (0.04%). That leaves out 1 whose repeat hadn't ended.", "products_less_reactants": {"enthalpy_at_298_K_kJ_per_mol": {"ωB97M-V": 206.4, "PBE0-D3(BJ)": 220.6, "r²SCAN-D4": 228.9, "ωB97M(2)": 216.3, "CCSD(T)": 208.7}, "agreement": "The 5 values agree on its sign. They span 23 kJ/mol, or 11% of ωB97M-V's.", "its_parts_kJ_per_mol": {"ωB97M-V electronic energy": 217.6, "spin–orbit shift": 0.0, "PBE0-D3(BJ) zero-point energy": -18.0, "heating to 298 K": 6.7}, "PBE0-D3(BJ)_entropy_at_298_K_J_per_mol_K": 143, "ωB97M-V_Gibbs_energy_at_1_bar_kJ_per_mol": {"298 K": 164, "500 K": 134, "700 K": 106}, "D3(BJ)_dispersion's_part_of_PBE0's_value_kJ_per_mol": 4.1}, "barrier": {"path": "One step, in the reactant's spin, in which a hydrogen moves from the centre to the ligand, which leaves. No other mechanism was searched, and one may be faster.", "search": "It's the lowest found in 16 tries with the learned potential OrbMol-v2, refined in PBE0-D3(BJ). It was followed downhill to both sides in PBE0-D3(BJ) too.", "check_against_measurements": "This reaction counts as unchecked, as the check had too few cases like it. A check on 9 measured activation energies (of β-hydride elimination from alkyls of B, Al and Ga, and of the decay of SiH4, Si2H6 and GeH4) missed its marks, as only 5 gave a saddle in PBE0. With ωB97M-V added for such saddles, 9 of the same cases give one, and ωB97M-V is off by a mean of 10 kJ/mol (6.3%), and most on Si2H6, whose saddle lies under its products. Its changes between like molecules are 83% off, and too few are clear for a verdict.", "from_the_separate_reactants_to_the_saddle_without_tunnelling": {"enthalpy_at_298_K_kJ_per_mol": {"ωB97M-V": 226.3, "PBE0-D3(BJ)": 214.1, "r²SCAN-D4": 207.5, "ωB97M(2)": 235.2, "CCSD(T)": 226.2}, "agreement": "The 5 values agree on its sign. They span 28 kJ/mol, or 12% of ωB97M-V's.", "its_parts_kJ_per_mol": {"ωB97M-V electronic energy": 238.6, "spin–orbit shift": 0.0, "PBE0-D3(BJ) zero-point energy": -13.0, "heating to 298 K": 0.7}, "PBE0-D3(BJ)_entropy_at_298_K_J_per_mol_K": 16, "ωB97M-V_Gibbs_energy_at_1_bar_kJ_per_mol": {"298 K": 222, "500 K": 218, "700 K": 215}, "D3(BJ)_dispersion's_part_of_PBE0's_value_kJ_per_mol": -0.1}, "saddle_in_PBE0-D3(BJ)": {"imaginary_wavenumber_cm⁻¹": 804, "breaking": [{"bond": "Ge–H", "length_Å": 1.703, "order": 0.54}, {"bond": "Ge–Cl", "length_Å": 2.562, "order": 0.64}], "forming": [{"bond": "Cl–H", "length_Å": 1.54, "order": 0.42}], "moving_hydrogen's_intrinsic_charge_e": 0.15, "centre's_intrinsic_charge_e": 0.26, "atoms_Å": "Ge 0.000 0.000 0.000; H -0.108 -1.495 0.390; H -1.369 0.712 -0.723; H 0.534 0.660 1.296; Cl -2.469 0.590 0.347"}}, "rates": {"method": "Transition-state theory for this one path, with no tunnelling or recrossing. It's capped where the step or its reverse would outrun the collisions of hard spheres 5 Å across. It's the forward rate alone, in the high-pressure limit, so a small molecule at a reactor's pressure can be far slower, and a surface far faster. The rates aren't checked against measurements, and an error of 10 kJ/mol changes one 8-fold at 300 °C. The methods share their entropies, whose error can be tenfold too, and isn't in the spread.", "200 °C": {"log10_of_the_rate_per_s": {"ωB97M-V": -11.2, "PBE0-D3(BJ)": -9.8, "r²SCAN-D4": -9.1, "ωB97M(2)": -12.1, "CCSD(T)": -11.2}, "spread_across_methods_in_powers_of_ten": 3.1, "in_ωB97M-V": {"set_by": "the saddle", "ΔH_kJ_per_mol": 226, "log10_of_the_prefactor_of_exp(−ΔH/RT)_per_s": 13.8}}, "300 °C": {"log10_of_the_rate_per_s": {"ωB97M-V": -6.7, "PBE0-D3(BJ)": -5.6, "r²SCAN-D4": -5.0, "ωB97M(2)": -7.5, "CCSD(T)": -6.7}, "spread_across_methods_in_powers_of_ten": 2.5, "in_ωB97M-V": {"set_by": "the saddle", "ΔH_kJ_per_mol": 226, "log10_of_the_prefactor_of_exp(−ΔH/RT)_per_s": 13.9}}, "400 °C": {"log10_of_the_rate_per_s": {"ωB97M-V": -3.6, "PBE0-D3(BJ)": -2.6, "r²SCAN-D4": -2.1, "ωB97M(2)": -4.3, "CCSD(T)": -3.6}, "spread_across_methods_in_powers_of_ten": 2.1, "in_ωB97M-V": {"set_by": "the saddle", "ΔH_kJ_per_mol": 226, "log10_of_the_prefactor_of_exp(−ΔH/RT)_per_s": 13.9}}}, "species": [{"species": "GeH3Cl", "name": "chlorogermane", "formula": "H3ClGe", "spin": "singlet", "starts_relaxed": {"by the learned potential": 16, "by DFT, until clearly higher": 3}, "in_PBE0-D3(BJ)": {"bonds_to_the_centre": [{"ligand": "H", "count": 3, "distances_Å": {"Ge–H": 1.522}, "bond_order": 0.94, "relaxed_force_constant_N_per_m": 276, "ligand's_intrinsic_charge_e": -0.08}, {"ligand": "Cl", "count": 1, "distances_Å": {"Ge–Cl": 2.154}, "bond_order": 0.89, "relaxed_force_constant_N_per_m": 247, "ligand's_intrinsic_charge_e": -0.34}], "angles_degrees": {"Cl–Ge–H": [107], "H–Ge–H": [112]}, "centre's_charge_e": {"intrinsic": 0.58, "Bader": 1.54}, "dipole_moment_D": 2.06, "highest_filled_level_eV": -8.76, "orbital_gap_eV": 8.04, "zero_point_energy_kJ_per_mol": 64.3, "entropy_at_298_K_J_per_mol_K": 264, "strongest_harmonic_infrared_bands_[cm⁻¹,km/mol]": [[419, 56], [848, 147], [876, 81], [2171, 46], [2184, 192]], "atoms_Å": "Ge 0.000 0.000 0.000; H 0.322 -1.487 0.043; H -0.021 0.537 -1.425; H 0.923 0.808 0.902; Cl -1.994 0.229 0.782"}}, {"species": "GeH2", "name": "germylene", "formula": "H2Ge", "spin": "singlet", "spins_tried": ["singlet", "triplet"], "starts_relaxed": {"by the learned potential": 18, "by DFT, until clearly higher": 6}, "in_PBE0-D3(BJ)": {"bonds_to_the_centre": [{"ligand": "H", "count": 2, "distances_Å": {"Ge–H": 1.589}, "bond_order": 0.99, "relaxed_force_constant_N_per_m": 214, "ligand's_intrinsic_charge_e": -0.1}], "angles_degrees": {"H–Ge–H": [91]}, "centre's_charge_e": {"intrinsic": 0.2, "Bader": 0.81}, "dipole_moment_D": 0.24, "highest_filled_level_eV": -6.96, "orbital_gap_eV": 3.93, "zero_point_energy_kJ_per_mol": 28.4, "entropy_at_298_K_J_per_mol_K": 220, "strongest_harmonic_infrared_bands_[cm⁻¹,km/mol]": [[932, 56], [1906, 318], [1917, 357]], "atoms_Å": "Ge 0.000 0.000 0.000; H 1.074 0.072 -1.170; H 0.936 -0.985 0.825"}}, {"species": "HCl", "name": "hydrogen chloride", "formula": "HCl", "smiles": "Cl", "spin": "singlet"}], "run_times": ["search over shapes, conformers and spins, with the learned potential OrbMol-v2, 3 runs (2 to 5 atoms): 9 to 16 s each on 4 vCPUs (AMD EPYC).", "PBE0-D3(BJ) relaxations and vibrations, in the DFT code, 3 runs (2 to 5 atoms): 4 to 50 s each on 4 vCPUs (AMD EPYC).", "single points in four functionals, with PBE0's charges and bond orders, in the DFT code, 4 runs (2 to 5 atoms): 8 to 41 s each on 4 vCPUs (AMD EPYC).", "CCSD(T) in a triple-zeta basis, and MP2 in a quadruple-zeta one, in the DFT code, 4 runs (2 to 5 atoms): 3 to 15 s each on 4 vCPUs (AMD EPYC).", "search for the saddle point, with the learned potential OrbMol-v2 (5 atoms): 47 s on 4 vCPUs (AMD EPYC).", "PBE0-D3(BJ) saddle search and vibrations, in the DFT code (5 atoms): 103 s on 4 vCPUs (AMD EPYC)."]}